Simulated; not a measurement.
{"formula": "Bi2CuRhO6", "space_group": "P2_1/c", "property": "relaxed structure and formation energy", "method": {"name": "r²SCAN+U (U = 3 eV on Cu)", "program": "dft", "known_error": "On oxides, oxysalts and halides of mono- and divalent Cu in our tests, each left out of the fit of its elements' energies, it missed measured formation enthalpies by 0.02 eV per atom on average. Its competing phases and elements may have used any of our builds. Put on one zero, their energies agreed within 0.13 meV per atom in nine of ten, but about one magnetic run in fifty ended in another state."}, "notes": ["A learned potential took the relaxation's first steps, and DFT finished it. No distortion of lower symmetry was looked for, except any that an order of spins or orbitals brings, so the crystal may be unstable against one.", "The values with spin–orbit coupling rest on a further run, with no atom moved and the spins started along c. All the others leave it out. In our tests on four compounds of Pb, formation energies lay 0.12 eV per atom below measured enthalpies on average without the coupling, and 0.03 below with it.", "The hull is built from a list of measured and predicted phases of these elements, in the same method. Most of those were relaxed by a learned potential and then loosely by DFT, which in a few left the potential's cell as it was.", "The energies of the metals with a U, and of O₂, F₂ and Cl₂, each have a shift that is fitted to measured formation enthalpies.", "The states at the Fermi level are averaged over about 0.1 eV.", "A label such as O1 counts that element's sites, in the structure's order.", "The formation energy is relative to rhombohedral Bi, Cu's fitted energy, fcc Rh and O₂'s fitted energy.", "Our list of phases has no other structure of this formula, so none was compared.", "r²SCAN+U can choose the wrong magnetic order, or give one to a crystal that really has none."], "caution": "Some of these results are doubtful; see the notes after them.", "structure": {"cell": {"a": 5.368, "b": 5.504, "c": 9.956, "beta": 122.18}, "sites": [["Bi", "4e", 0.2133, 0.0537, 0.7237], ["Cu", "2a", 0, 0, 0], ["Rh", "2d", 0.5, 0, 0.5], ["O", "4e", 0.1554, 0.1902, 0.4769], ["O", "4e", 0.224, 0.715, 0.4295], ["O", "4e", 0.3786, 0.0517, 0.2747]], "relaxed_in": "r²SCAN+U (U = 3 eV on Cu)", "before_relaxation": {"source": "a calculated one from the Alexandria database", "space_group": "P2_1/c", "cell": {"a": 5.262, "b": 5.477, "c": 10.43, "beta": 120.02}, "sites": [["Bi", "4e", 0.2135, 0.0502, 0.7453], ["Cu", "2a", 0, 0, 0], ["Rh", "2d", 0.5, 0, 0.5], ["O", "4e", 0.1387, 0.2194, 0.4347], ["O", "4e", 0.2045, 0.72, 0.4248], ["O", "4e", 0.405, 0.0531, 0.2873]]}}, "values": {"formation_energy_eV_per_atom": -1.102, "energy_above_hull_meV_per_atom": 85, "band_gap_eV": 0.0, "states_at_fermi_level_per_eV_per_atom": 0.27, "unenhanced_sommerfeld_coefficient_mJ_per_K2_per_mol_of_atoms": 0.63, "density_g_per_cm3": 9.08, "volume_Å3_per_atom": 12.45, "magnetic_order": "ferrimagnetic", "kind_of_order_is_decided_in_this_method": true, "net_moment_μB_per_formula_unit": 0.01, "formation_energy_with_spin_orbit_eV_per_atom": -1.01, "band_gap_with_spin_orbit_eV": 0.0, "states_at_fermi_level_with_spin_orbit_per_eV_per_atom": 0.3, "dimensions_of_bonding": 3, "is_polar": false, "nearest_neighbours_Å": {"Cu–O": 1.96, "Rh–O": 2.0, "Bi–O": 2.26}, "neighbours": {"Bi": "6 O at 2.26 to 2.50 Å", "Cu": "6 O (2 at 1.96, 2 at 2.06 and 2 at 2.40 Å) [CuO₆ octahedron, uneven bonds, angles 81 to 99°]", "Rh": "6 O (2 at 2.00, 2 at 2.01 and 2 at 2.03 Å) [RhO₆ octahedron, angles 85 to 95°]", "O1": "1 Cu at 1.96 Å, 1 Rh at 2.03 Å (Cu–O–Rh 149°) and 2 Bi at 2.34 and 2.43 Å", "O2": "1 Rh at 2.01 Å, 1 Cu at 2.06 Å (Rh–O–Cu 142°) and 2 Bi at 2.38 and 2.50 Å", "O3": "1 Rh at 2.00 Å, 2 Bi at 2.26 and 2.30 Å and 1 Cu at 2.40 Å"}, "shortest_distances_of_other_pairs_Å": {"Bi–Cu": 3.1, "Bi–Rh": 3.26, "Bi–Bi": 3.79, "Cu–Rh": 3.84}, "lowest_mixture_of_other_formulas": [{"formula": "Bi2Rh2O7", "space_group": "Fd-3m", "share_of_atoms": 0.55, "formation_energy_eV_per_atom": -1.22, "structure_is_from": "the Materials Project"}, {"formula": "Bi2CuO4", "space_group": "P4/ncc", "share_of_atoms": 0.35, "formation_energy_eV_per_atom": -1.241, "structure_is_from": "the Materials Project"}, {"formula": "CuO", "space_group": "C2/c", "share_of_atoms": 0.1, "formation_energy_eV_per_atom": -0.813, "structure_is_from": "the Materials Project"}], "energy_above_that_mixture_meV_per_atom": 85}, "notes_on_the_results": {"notes": ["The crystal's relaxation moved far from the starting structure.", "Through its 6 O, Bi shares a face with 1 Cu, edges with 1 Bi and 2 Rh, and corners with 4 Bi (Bi–O–Bi 102 to 120°), 3 Cu and 2 Rh. Through its 6 O, Cu shares faces with 2 Bi, and corners with 6 Bi and 6 Rh. Through its 6 O, Rh shares edges with 4 Bi, and corners with 4 Bi and 6 Cu.", "Occupations of the d shells' natural orbitals, out of 1 for each spin, with U = 3 eV on Cu: Cu, majority 1.00 × 2, 0.99, 0.98 × 2 and minority 1.00 × 2, 0.99, 0.98, 0.40.", "The electrons with a U may settle in several states, and this is the lowest that a search found in this cell.", "It has no gap, as the valence and conduction bands overlap, by at least 0.36 eV.", "With spin–orbit coupling it has no gap, as the valence and conduction bands, of both spins together, overlap by at least 0.34 eV. Without it there is none, as they overlap by at least 0.36 eV. The two overlaps come from different k-points, so a change in them needn't all be the coupling's.", "The crystal comes out as a metal with its U, which suits insulators: a U favours moments, and an order of charges or orbitals that would open a gap can be missed."]}, "run_times": {"relaxation_and_ground_state": ["The learned potential PET-MAD, first guess at the structure, which DFT may not use (20 atoms): 14 s on 4 vCPUs (AMD EPYC).", "r²SCAN+U single point, 4 runs (20 atoms, spin-polarised): from 20 s (24 k-points, light settings) to 48 s (36 k-points) on 4 vCPUs (Intel Xeon), summing to 2.0 min.", "r²SCAN+U single point, 24 runs: from 9 s (20 atoms, 120 k-points, light settings) to 4.3 min (40 atoms, 54 k-points, spin-polarised, light settings) on 16 vCPUs, summing to 22 min.", "r²SCAN+U search for the lowest filling of the orbitals, 2 runs (20 atoms, 12 k-points, spin-polarised, light settings): 21 to 32 s each on 4 vCPUs (Intel Xeon).", "r²SCAN+U relaxation, 2 runs (spin-polarised): 1.8 min (20 atoms, 150 k-points, 11 steps) and 4.5 min (40 atoms, 75 k-points, 8 steps) on 16 vCPUs (Intel Xeon).", "r²SCAN+U single point with band energies, 5 runs (20 atoms, 360 k-points, spin-polarised): from 49 s (bands at 11 k-points) to 89 s (bands at 41 k-points) on 16 vCPUs (Intel Xeon), summing to 5.7 min.", "r²SCAN+U single point with density of states (20 atoms, 72 k-points, 576-point k-mesh for the density of states, spin-polarised): 36 s on 16 vCPUs (Intel Xeon).", "r²SCAN+U+SOC single point with density of states (20 atoms, 72 k-points, 576-point k-mesh for the density of states): 2.5 min on 16 vCPUs (Intel Xeon).", "r²SCAN+U+SOC single point with band energies (20 atoms, 72 k-points, bands at 22 k-points): 69 s on 16 vCPUs (Intel Xeon).", "Together these used 10 vCPU-hours."]}}